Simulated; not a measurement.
{"formula": "Bi2TeSe2", "space_group": "R-3m", "property": "band gap", "method": {"name": "HSE06, without phonons or spin–orbit coupling, but for the values that name the coupling", "program": "dft", "known_error": "In our tests on 56 compounds of Tl, Pb or Bi, HSE06 without spin–orbit coupling missed the measured gap by 0.5 eV on average, and was usually too wide."}, "notes": ["The change that spin–orbit coupling makes to the gap is from HSE06 made self-consistent with it.", "The gap with the coupling is the one to compare with measurement.", "In our tests on 16 gaps under 4 eV, HSE06 with the coupling was 0.2 eV narrower than measured on average, and it can be 1 eV narrower in an ionic crystal.", "The remaining notes are on the crystal's structure and ground state.", "The ground state's two gaps alone don't show whether spin–orbit coupling has inverted the bands."], "caution": "Some of these results are doubtful; see the notes after them.", "structure": {"cell": {"a": 4.235, "c": 29.878}, "sites": [["Bi", "6c", 0, 0, 0.4043], ["Te", "3a", 0, 0, 0], ["Se", "6c", 0, 0, 0.2122]], "relaxed_in": "r²SCAN+rVV10", "starting_structure": "a calculated one from the Materials Project"}, "values": {"band_gap_eV": 1.2, "gap_type": "direct", "valence_top_at": "Γ", "conduction_bottom_at": "Γ", "least_direct_gap_eV": 1.2, "band_gap_with_spin_orbit_eV": 0.18, "least_direct_gap_with_spin_orbit_eV": 0.18}, "measured": ["Measured on Bi2TeSe2 (alloy, R-3m): band gap 0.25 eV (ARPES at 10-80 K)."], "ground_state": {"method": "r²SCAN+rVV10", "program": "dft", "energy_above_hull_meV_per_atom": 41, "band_gap_eV": 0.99, "band_gap_with_spin_orbit_eV": 0.08, "magnetic_order": "none"}, "notes_on_the_results": {"notes": ["In so narrow a gap the coupling may have inverted the bands, which this calculation doesn't check.", "The remaining notes are on the crystal's structure and ground state.", "Another structure of this formula, one from the Materials Project in space group R3m, lies 40 meV per atom below the crystal."]}, "run_times": {"this_property": ["HSE06 single point with band energies (5 atoms, 100 k-points, bands at 6 k-points): 72 s on 16 vCPUs (AMD EPYC).", "HSE06+SOC single point (5 atoms, 100 k-points): 1.7 min on 16 vCPUs (AMD EPYC).", "HSE06+SOC single point with band energies, 3 runs (5 atoms, 100 k-points, bands at 3 k-points): 2.8 to 3.5 min each on 16 vCPUs, summing to 9.2 min.", "Together these used 3.2 vCPU-hours."]}}